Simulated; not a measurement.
{"formula": "LaYAu4", "space_group": "C2/m", "property": "optical response and colour of a metal", "method": {"name": "r²SCAN", "program": "dft", "known_error": "In our tests on 21 metals, its reflectance near 633 nm missed the measured one by 4 percentage points in the median, but by 19 to 28 in copper, TiN and AuAl₂, and in an earlier test by 38 in VN."}, "notes": ["The spectrum is that of independent particles, without local fields or spin–orbit coupling. The free electrons' damping isn't calculated, but taken as 0.1 eV. The transitions between bands are smeared by 0.1 eV, and their lifetimes, which would smooth peaks and dips, are left out.", "A reflectance is a flat surface's at normal incidence, and the colour is that of its mirror reflection in daylight. They and ε are means over polarisations. The film is free-standing and has that mean ε, and the sunlight is AM1.5G. The sphere is far smaller than the wavelength, and a value for a range is a mean over photon energy.", "r²SCAN puts the filled d bands of Au too high, so any transitions from them begin too low, in a true metal by some tenths of an eV. r²SCAN misplaces the f levels of La, so the transitions from or to them are unreliable.", "The lowest plasmon is taken as the first energy at which ε₁ rises through zero with an ε₂ under 2, or under 5 if that zero is sharp. The strongest peak of energy loss can lie far higher. Over 8 eV ε₁ often grazes zero, so the plasmon can be many eV wide, and another zero could have counted. Its energy hasn't been tested against measurement."], "structure": {"cell": {"a": 9.552, "b": 3.898, "c": 7.721, "beta": 108.36}, "sites": [["La", "2a", 0, 0, 0], ["Y", "2c", 0, 0, 0.5], ["Au", "4i", 0.3338, 0, 0.6678], ["Au", "4i", 0.3428, 0, 0.2087]], "relaxed_in": "r²SCAN", "starting_structure": "a calculated one from the Alexandria database"}, "values": {"unscreened_plasma_energy_of_free_electrons_eV": 4.73, "least_unscreened_plasma_energy_over_polarisations_eV": 4.43, "polarisation_of_plasmon_and_onset": "in the direction in which the crystal conducts best", "lowest_plasmon_eV": 11.36, "interband_onset_eV": null, "reflectance_percent": {"450 nm": 45, "550 nm": 45, "633 nm": 49, "650 nm": 50}, "permittivity_at_633_nm": {"ε1": -1.0, "ε2": 14}, "interband_ε2": {"0.5 eV": 20, "0.75 eV": 21, "1 eV": 25, "1.25 eV": 23, "1.5 eV": 17, "2 eV": 13, "3 eV": 10, "5 eV": 8.1}, "plasmonic_quality_−ε1/ε2_at_633_nm": 0.07, "colour_CIELAB": {"L*": 73, "a*": 4, "b*": 2, "C*": 4}, "sunlight_absorbed_by_an_opaque_piece_percent": 46, "daylight_through_a_10_nm_film_percent": 35, "width_of_hyperbolic_range_eV": 0.0, "absorption_of_a_small_sphere_in_water_um2_per_um3": {"400 to 700 nm": 20, "700 to 1350 nm": 7.3}, "mean_interband_ε2_from_800_to_2500_nm": 22}, "ground_state": {"method": "r²SCAN", "program": "dft", "energy_above_hull_meV_per_atom": 40, "magnetic_order": "none"}, "notes_on_the_results": {"notes": ["The free electrons' plasma energy is 4.73 eV (5.0 nearly perpendicular to the bc plane, 4.7 along b and 4.4 at 8° from c). The plasmon is given for light polarised in the direction in which the crystal conducts best. That polarisation's ε₁ first rises through zero at 2.29 eV, but with an ε₂ of 10 that is too damped to count as a plasmon. The lowest zero that is sharp, or has little loss, is the plasmon at 11.36 eV.", "Up to 8 eV, the mean ε₂ of the transitions between bands has local peaks of 25 at 1.0 eV and 8.7 at 5.5 eV. For light polarised in the direction in which the crystal conducts best, the ε₂ of the transitions between bands is already over 1 at 0.3 eV, the lowest energy that is looked at, so no onset is given. A clear window, in which it stays under 1 just above the plasmon, is looked for only where the plasmon lies under 5 eV.", "At 633 nm, by axis, ε is −4.2 + 13i perpendicular to the bc plane, −0.44 + 14i along c and 1.7 + 13i along b. Depending on the polarisation, the reflectance runs from 45 to 54%, a contrast of 9 points.", "The absorption of a small sphere of it in water has no strong, clear peak between 0.5 and 5 eV, but rises to 49 μm² per μm³ by 5 eV. The sphere's plasmon needs ε₁ near −3.5 and a small ε₂.", "From 1.64 eV to 3.71 eV, ε₁ is negative for one polarisation and positive for another, and that is the widest of several such stretches. But to count as hyperbolic it has to be larger in size than ε₂ in both, and no such range is 0.05 eV wide. Within that stretch it comes nearest at 2.00 eV, where ε is −3.8 + 12i nearly perpendicular to the bc plane and 1.7 + 14i along b."]}, "run_times": {"this_property": ["r²SCAN single point with independent-particle optics (6 atoms, 480 k-points, 240-point k-mesh for the optics, 107 bands, k·p interpolation between the k-points): 1.7 min on 4 vCPUs (AMD EPYC)."]}}